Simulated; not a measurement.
{"formula": "LaPdCuSn2", "space_group": "P4/nmm", "property": "relaxed structure and formation energy", "method": {"name": "r²SCAN", "program": "dft", "known_error": "On alloys and other crystals with few anions or none in our tests, it missed measured formation enthalpies by 0.05 eV per atom and volumes by 1.5% on average. Its competing phases and elements may have used any of our builds. Put on one zero, their energies agreed within 0.13 meV per atom in nine of ten, but about one magnetic run in fifty ended in another state."}, "notes": ["A learned potential took the relaxation's first steps, and DFT finished it. No distortion of lower symmetry was looked for, except any that an order of spins or orbitals brings, so the crystal may be unstable against one.", "The values with spin–orbit coupling rest on a further run, with no atom moved. All the others leave it out.", "The hull is built from a list of measured and predicted phases of these elements, in the same method. Most of those were relaxed by a learned potential and then loosely by DFT, which in a few left the potential's cell as it was.", "In our tests the cohesive energies of 22 transition metals missed by 0.4 eV per atom on average, and a compound carries its elements' errors in proportion.", "The states at the Fermi level are averaged over about 0.1 eV.", "A label such as Sn1 counts that element's sites, in the structure's order.", "The formation energy is relative to double hcp La, fcc Pd (ferromagnetic in r²SCAN, unlike the real metal; the moments lower that metal by about 10 meV per Pd atom), fcc Cu and grey Sn.", "Our list of phases has no other structure of this formula, so none was compared.", "r²SCAN puts grey tin, the reference for Sn, about 0.1 eV per atom too far below white tin, the metal (against the real difference in Mehl et al., arXiv:2010.07168). So a metal's formation energy can be about 0.1 eV too high for each Sn atom, as our fit to measured intermetallics also finds, with a wide scatter. That changes its energy above the hull only where elemental Sn is a competing phase."], "values": {"formation_energy_eV_per_atom": -0.689, "energy_above_hull_meV_per_atom": 0, "cohesive_energy_eV_per_atom": 4.38, "band_gap_eV": 0.0, "states_at_fermi_level_per_eV_per_atom": 0.41, "unenhanced_sommerfeld_coefficient_mJ_per_K2_per_mol_of_atoms": 0.96, "density_g_per_cm3": 8.19, "volume_Å3_per_atom": 22.15, "magnetic_order": "none", "formation_energy_with_spin_orbit_eV_per_atom": -0.688, "band_gap_with_spin_orbit_eV": 0.0, "states_at_fermi_level_with_spin_orbit_per_eV_per_atom": 0.41, "dimensions_of_bonding": 3, "is_polar": false, "nearest_neighbours_Å": {"Cu–Sn": 2.62, "Pd–Sn": 2.64, "La–Cu": 3.42}, "neighbours": {"La": "4 Cu at 3.42 Å, 8 Sn (4 at 3.42 and 4 at 3.65 Å) and 4 Pd at 3.49 Å [1 more Sn at 3.90 Å]", "Pd": "5 Sn (1 at 2.64 and 4 at 2.69 Å) and 4 La at 3.49 Å", "Cu": "4 Sn at 2.62 Å, 4 Cu at 3.19 Å and 4 La at 3.42 Å", "Sn1": "4 Pd at 2.69 Å, 4 Sn at 3.19 Å and 4 La at 3.65 Å [distorted cuboctahedron]", "Sn2": "4 Cu at 2.62 Å, 1 Pd at 2.64 Å and 4 La at 3.42 Å [1 more La at 3.90 Å]"}, "lowest_mixture_of_other_formulas": [{"formula": "La3Pd4Sn6", "space_group": "Pnma", "share_of_atoms": 0.65, "formation_energy_eV_per_atom": -0.867, "structure_is_from": "the Materials Project"}, {"formula": "LaCu2Sn2", "space_group": "P4/nmm", "share_of_atoms": 0.25, "formation_energy_eV_per_atom": -0.501, "structure_is_from": "the Materials Project"}, {"formula": "Cu", "share_of_atoms": 0.1}], "energy_above_that_mixture_meV_per_atom": -1}, "structure": {"origin_choice": 2, "cell": {"a": 4.514, "c": 10.871}, "sites": [["La", "2c", 0.25, 0.25, 0.2358], ["Pd", "2c", 0.25, 0.25, 0.6346], ["Cu", "2a", 0.75, 0.25, 0], ["Sn", "2b", 0.75, 0.25, 0.5], ["Sn", "2c", 0.25, 0.25, 0.877]], "relaxed_in": "r²SCAN", "before_relaxation": {"source": "a calculated one from the Open Quantum Materials Database", "space_group": "P4/nmm", "origin_choice": 2, "cell": {"a": 4.534, "c": 10.919}, "sites": [["La", "2c", 0.25, 0.25, 0.2375], ["Pd", "2c", 0.25, 0.25, 0.6361], ["Cu", "2a", 0.75, 0.25, 0], ["Sn", "2b", 0.75, 0.25, 0.5], ["Sn", "2c", 0.25, 0.25, 0.8772]]}}, "notes_on_the_results": {"notes": ["No lower state came from starting with parallel or opposed spins."]}, "run_times": {"relaxation_and_ground_state": ["The learned potential PET-MAD, first guess at the structure, which DFT may not use (10 atoms): 9 s on 4 vCPUs (Intel Xeon).", "r²SCAN single point, 9 runs: from 10 s (10 atoms, 144 k-points, light settings) to 81 s (20 atoms, 72 k-points, spin-polarised, light settings) on 4 vCPUs (Intel Xeon), summing to 6.0 min.", "r²SCAN single point, 2 runs (20 atoms, 72 k-points, spin-polarised, light settings): 10 to 15 s each on 16 vCPUs (AMD EPYC).", "r²SCAN relaxation (10 atoms, 192 k-points, 5 steps): 8 s on 16 vCPUs (AMD EPYC).", "r²SCAN single point with band energies (10 atoms, 196 k-points, bands at 121 k-points): 10 s on 16 vCPUs (AMD EPYC).", "r²SCAN single point with density of states (10 atoms, 147 k-points, 1,176-point k-mesh for the density of states): 7 s on 16 vCPUs (AMD EPYC).", "r²SCAN+SOC single point with density of states (10 atoms, 147 k-points, 1,176-point k-mesh for the density of states): 23 s on 16 vCPUs (AMD EPYC).", "Together these used 44 vCPU-minutes."]}}